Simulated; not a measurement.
{"formula": "C14H15ClO2", "space_group": "P2_1", "property": "band gap", "method": {"name": "HSE06, without phonons or spin–orbit coupling, but for the values that name the coupling", "program": "dft", "known_error": "In our tests on crystals of molecules or rare-gas atoms, HSE06's gap was 2 to 4.6 eV narrower than our G₀W₀'s and 3.8 narrower than one measured band gap, though 0.3 above one edge of absorption."}, "notes": ["Coordinates of k are in the reciprocal axes of the conventional cell."], "structure": {"cell": {"a": 6.434, "b": 6.304, "c": 14.415, "beta": 96.24}, "sites": [["C", "2a", 0.014, -0.0055, 0.1441], ["C", "2a", 0.0185, 0.8932, 0.3151], ["C", "2a", 0.0168, 0.1495, 0.6876], ["C", "2a", 0.0292, 0.5692, 0.4125], ["C", "2a", 0.0776, 0.5, 0.7725], ["C", "2a", 0.0892, 0.5734, 0.9384], ["C", "2a", 0.1329, 0.5386, 0.2524], ["C", "2a", 0.2457, 0.6368, 0.4501], ["C", "2a", 0.253, 0.9379, 0.3416], ["C", "2a", 0.2719, 0.5992, 0.7727], ["C", "2a", 0.2866, 0.661, 0.9369], ["C", "2a", 0.3611, 0.5795, 0.2939], ["C", "2a", 0.3669, 0.7324, 0.3776], ["C", "2a", 0.3773, 0.6806, 0.8542], ["H", "2a", 0.0259, 0.3953, 0.4151], ["H", "2a", 0.0187, 0.5625, 1.0032], ["H", "2a", 0.0614, 0.4544, 0.6271], ["H", "2a", 0.0819, 0.1259, 0.5407], ["H", "2a", 0.0994, 0.3691, 0.2514], ["H", "2a", 0.1064, 0.5933, 0.1802], ["H", "2a", 0.1674, 0.9255, 0.1418], ["H", "2a", 0.1789, 0.1154, 0.7144], ["H", "2a", 0.3262, 0.9851, 0.2792], ["H", "2a", 0.3406, 0.6122, 0.7075], ["H", "2a", 0.4205, 0.1221, 0.4301], ["H", "2a", 0.4395, 0.4315, 0.3162], ["H", "2a", 0.4514, 0.652, 0.2421], ["H", "2a", 0.4731, 0.2689, 0.5933], ["H", "2a", 0.5298, 0.754, 0.8545], ["O", "2a", 0.2717, 0.1035, 0.4081], ["O", "2a", 0.3135, 0.6174, 0.5326], ["Cl", "2a", 0.4297, 0.7348, 0.041]], "relaxed_in": "r²SCAN+rVV10", "starting_structure": "a measured one from the Crystallography Open Database"}, "values": {"band_gap_eV": 4.91, "gap_type": "direct", "valence_top_at": "zone-boundary point k = (0.5, 0, −0.5)", "conduction_bottom_at": "zone-boundary point k = (0.5, 0, −0.5)", "least_direct_gap_eV": 4.91, "band_gap_with_spin_orbit_eV": 4.91}, "ground_state": {"method": "r²SCAN+rVV10", "program": "dft", "energy_above_hull_meV_per_atom": 166, "band_gap_eV": 3.94, "magnetic_order": "none"}, "notes_on_the_results": {"notes": ["Spin–orbit coupling doesn't change the gap in r²SCAN on this structure, and so is taken not to change HSE06's."]}, "run_times": {"this_property": ["HSE06 single point with band energies (64 atoms, 8 k-points, bands at 5 k-points): 30 s on 16 vCPUs (AMD EPYC).", "r²SCAN single point, 2 runs (64 atoms): 12 s (18 k-points) and 32 s (64 k-points) on 16 vCPUs (AMD EPYC).", "r²SCAN single point with band energies, 3 runs (64 atoms, 18 k-points): from 25 s (bands at 30 k-points) to 28 s (bands at 58 k-points) on 16 vCPUs, summing to 80 s.", "r²SCAN+SOC single point with band energies (64 atoms, 18 k-points, with a search for the band edges over many further k-points): 2.3 min on 16 vCPUs (AMD EPYC).", "Together these used 77 vCPU-minutes.", "Of these, the runs added for a study of the band edges with spin–orbit coupling (methods run: r²SCAN, r²SCAN+SOC) used 69 vCPU-minutes.", "A calculation may also rest on runs that weren't added for it."]}}